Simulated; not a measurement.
{"formula": "CoIr2", "space_group": "Cmcm", "property": "Bader charges", "method": {"name": "r²SCAN, with Bader's analysis of the density", "program": "our DFT code", "known_error": "In our tests on over 100 crystals, our DFT code's and VASP's mean charges of an element differed by 0.01 e in the median, and by about 0.3 e at most, in perchlorates, where our DFT code's match a calculation with all the electrons."}, "notes": ["Sites are numbered by element in the order of the structure's list, and are given only where an element's atoms differ by 0.05 e or more.", "A Bader charge is not an oxidation state: in a salt it's usually smaller, and in an alloy it also counts how the atoms share the space.", "Our own script averages the atoms' charges, and gives any maximum of the density on a bond between two like atoms of a non-metal or metalloid to those atoms.", "Electrons between the atoms, as in an electride, count as an atom's unless the density has a maximum there.", "The values leave out spin–orbit coupling.", "The remaining notes are on the crystal's structure and ground state.", "r²SCAN puts the magnetic metals Cr, Fe and Co too low in energy beside many of their compounds, so one that has been made can seem unstable, most of all where that element is among its competing phases.", "r²SCAN can give a metal moments that are too large, or that the real one lacks, and can choose the wrong order."], "structure": {"cell": {"a": 3.738, "b": 11.285, "c": 3.768}, "sites": [["Co", "4c", 0, 0.0782, 0.25], ["Ir", "4c", 0, 0.417, 0.25], ["Ir", "4c", 0, 0.7531, 0.25]], "relaxed_in": "r²SCAN", "starting_structure": "a calculated one from the Alexandria database"}, "values": {"mean_charges_e": {"Co": 0.49, "Ir": -0.25}, "charges_of_unlike_sites_e": {"Ir1": -0.3, "Ir2": -0.19}, "mean_basin_volumes_Å3": {"Co": 9.6, "Ir": 15.1}}, "ground_state": {"method": "r²SCAN", "program": "our DFT code", "energy_above_hull_meV_per_atom": 33, "magnetic_order": "antiferromagnetic"}, "run_times": {"this_property": ["Our DFT code, r²SCAN single point with Bader charges (12 atoms, 640 k-points, spin-polarised): 57 s on 16 vCPUs (AMD EPYC)."]}}